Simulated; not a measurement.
{"formula": "KCl", "space_group": "Fm-3m", "property": "a first look at the phonon spectrum and its stability", "method": {"name": "harmonic phonons in a learned potential, starting from the crystal as relaxed in r²SCAN+rVV10", "program": "the learned potential PET-OMAD", "settings": {"potential": "PET-OMAD"}, "run_in": "PET-OMAD", "by_quantity": ["standard entropy: PET-OMAD, harmonic, on a structure that the potential relaxed and DFT didn't, at 298 K", "heat capacity: PET-OMAD, harmonic, at constant volume, on a structure that the potential relaxed and DFT didn't, at 298 K", "highest phonon at Γ without LO–TO splitting: PET-OMAD, harmonic, on a structure that the potential relaxed and DFT didn't"], "in_general": "The potential, and not DFT, relaxes the crystal. Force constants come from moving each atom in a supercell. A potential has no electric fields or spins, so the LO–TO splitting is missing. In PET-MAD, 14 of 217 non-magnetic crystals known at room temperature have imaginary modes, and nine in ten of the stable ones' entropies lie within 8% of measured ones (CRC Handbook; Robie and Hemingway, 1995). The potential gives the forces, and no DFT is run. Our own scripts relax the crystal, and find the force constants and frequencies at the calculated wavevectors. phonopy interpolates, and the scripts sum over its modes."}, "notes": ["Dispersion: every mode's frequency in cm⁻¹ along three lines from Γ, in the reciprocal axes of the conventional cell, up to the wave that doubles the primitive cell. A point with * is interpolated."], "values": {"has_no_imaginary_phonon_by_a_learned_potential": true, "lowest_optical_phonon_at_Γ_(negative_if_imaginary)_by_a_learned_potential_in_cm⁻¹": 136, "highest_phonon_at_Γ_without_the_LO_shift_by_a_learned_potential_in_cm⁻¹": 136, "lowest_phonon_among_the_waves_that_double_the_cell_(negative_if_imaginary)_by_a_learned_potential_in_cm⁻¹": 58, "most_imaginary_phonon_(negative_or_0_if_there_is_none)_by_a_learned_potential_in_cm⁻¹": 0, "top_of_the_phonon_spectrum_by_a_learned_potential_in_cm⁻¹": 195, "mean_phonon_frequency_by_a_learned_potential_in_cm⁻¹": 112, "ratio_of_the_lowest_phonon_gap's_upper_edge_to_its_lower_(1_if_there_is_no_gap)_by_a_learned_potential": 1, "zero-point_energy_by_a_learned_potential_in_meV_per_atom": 20.8, "vibrational_entropy_at_298_K_by_a_learned_potential_in_J/(K·mol_of_atoms)": 42.1, "harmonic_heat_capacity_at_298_K_by_a_learned_potential_in_J/(K·mol_of_atoms)": 24.3}, "structure": {"cell": {"a": 6.234}, "sites": [["K", "4a", 0, 0, 0], ["Cl", "4b", 0.5, 0.5, 0.5]], "relaxed_in": "r²SCAN+rVV10", "starting_structure": "a measured one from the Crystallography Open Database"}, "notes_on_the_results": {"notes": ["Harmonic phonons in the learned potential PET-OMAD, which learned PBEsol, from moving each atom in a supercell at least 21 Å across. The potential itself relaxed the crystal, to 30.29 Å³ per atom, and every value here is for that structure, which DFT didn't relax. The potential has no electric fields, so a polar insulator's LO–TO splitting is missing, and the top of its spectrum may be too low.", "Stability: no mode is imaginary at the wavevectors that were calculated, and the interpolation finds none between them, though it can miss a weak instability to a uniform strain.", "At Γ the optical modes are at 136 (×3) cm⁻¹. The whole spectrum's top is 195 cm⁻¹.", "On the zone's boundary, where a wave doubles the cell, the lowest mode at each point is 58 cm⁻¹ at X and 99 cm⁻¹ at L. The softest has 52% of its kinetic energy on K and 48% on Cl, and moves the atoms mostly across the wavevector.", "The spectrum has no gap wider than 6 cm⁻¹.", "The mean frequency is 112 cm⁻¹. By element it is 109 for K and 114 for Cl. At 298 K the root-mean-square displacement along one axis is 0.157 Å for K and 0.158 Å for Cl.", "The zero-point energy is 20.8 meV per atom, and the vibrational free energy, with it, is −51 meV per atom at 298 K, −213 at 600 K and −487 at 1000 K. At 298 K the entropy is 42.1 and the heat capacity at constant volume 24.3 J/(K·mol of atoms), which is 97% of 3R. These leave out anharmonicity, thermal expansion and any part of the electrons or spins.", "Along (ζ, 0, 0), ζ = 0: 0 (×3), 136 (×3); ζ = 1/4*: 28 (×2), 57, 139 (×2), 171; ζ = 1/2: 42 (×2), 105, 138 (×2), 166; ζ = 3/4*: 53 (×2), 124, 135, 138 (×2); ζ = 1: 58 (×2), 105, 139 (×2), 141.", "Along (ζ, ζ, 0), ζ = 0: as above; ζ = 1/4: 34, 54, 70, 128, 137, 192; ζ = 1/2: 67, 98, 108, 119, 139, 155; ζ = 3/4: 75, 94, 98, 129, 139, 141; ζ = 1: 58 (×2), 105, 139 (×2), 141.", "Along (ζ, ζ, ζ), ζ = 0: as above; ζ = 1/8*: 32 (×2), 41, 135 (×2), 173; ζ = 1/4*: 59 (×2), 77, 130 (×2), 194; ζ = 3/8*: 83 (×2), 118 (×3), 171; ζ = 1/2: 99 (×2), 107 (×2), 143, 152."]}, "run_times": {"this_calculation": ["The learned potential PET-OMAD, relaxation, and finite-displacement phonons in a supercell (256 atoms, 12 displacements): 22 s on 4 vCPUs (AMD EPYC).", "phonopy, phonon spectrum and thermal properties from given force constants (2 atoms): 1 s on 4 vCPUs (Intel Xeon).", "phonopy, phonon dispersion from given force constants (2 atoms): 1 s on 4 vCPUs (Intel Xeon).", "Together these used 96 vCPU-seconds."]}}